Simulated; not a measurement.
{"formula": "SrGaAlS4", "space_group": "P4/nbm", "property": "phonon spectrum", "method": {"name": "harmonic phonons by finite displacements in r²SCAN", "program": "The DFT code for the forces and phonopy 4.13 for the interpolation, with our own scripts for the force constants and sums", "known_error": "In our tests of r²SCAN on insulators without moments, the highest optical frequency at Γ, without any longitudinal shift, was typically 1.3% from the measured one (91 crystals) and the entropy at 298 K 1.2% (62), with nine in ten within about 6 and 4%, but one soft polar mode was 30% too low."}, "notes": ["The force constants are from frozen waves at 6 distinct wavevectors, on a superlattice that is at least 11 Å across.", "The LO–TO splitting is from Born charges and ε∞ found by perturbation theory with r²SCAN.", "The optical frequencies at Γ are without the shift of the longitudinal modes.", "The sums over the modes are given whether or not the crystal survives to each temperature, and leave out anharmonicity and thermal expansion.", "An instability between the calculated wavevectors could be missed, as could a weak one to a uniform strain.", "The Debye temperature is that of a Debye spectrum with the same mean frequency, and can lie far from the usual one, which rests on the sound waves.", "The dispersion's lines are in the reciprocal axes of the conventional cell, and run from Γ up to the wave that doubles the primitive cell. A point with * is interpolated, which is least sure for the lowest branches, and can make a real mode imaginary. At ζ = 0 the longitudinal modes have their shift for that direction.", "The remaining notes are on the crystal's structure and ground state.", "The gap in r²SCAN is typically 20 to 30% too narrow, by our tests."], "structure": {"origin_choice": 2, "cell": {"a": 7.487, "c": 5.948}, "sites": [["Sr", "2a", 0.25, 0.25, 0], ["Ga", "2d", 0.75, 0.25, 0.5], ["Al", "2c", 0.75, 0.25, 0], ["S", "8m", 0.0873, 0.9127, 0.2445]], "relaxed_in": "r²SCAN", "starting_structure": "a calculated one, made by putting other elements into a structure from the Materials Project or the Crystallography Open Database and relaxing it with the learned potential PET-OMat"}, "values": {"has_imaginary_modes": false, "highest_frequency_cm-1": 511, "optical_frequencies_at_gamma_cm-1": [59, 74, 74, 91, 97, 108, 108, 118, 124, 124, 148, 150, 150, 156, 156, 172, 198, 198, 202, 209, 209, 241, 247, 294, 294, 305, 319, 319, 323, 326, 346, 361, 362, 436, 436, 464, 464, 482, 488], "highest_longitudinal_frequency_at_gamma_cm-1": 511, "frequencies_at_zone_boundary_cm-1": {"X": [50, 50, 53, 53, 83, 83, 85, 85, 109, 109, 116, 116, 139, 139, 151, 151, 152, 152, 186, 186, 203, 203, 214, 214, 244, 244, 303, 303, 306, 306, 321, 321, 339, 339, 361, 361, 448, 448, 465, 465, 485, 485], "A": [53, 53, 88, 88, 95, 95, 108, 108, 112, 112, 123, 123, 126, 126, 162, 162, 171, 171, 171, 171, 179, 179, 205, 205, 217, 217, 297, 297, 322, 322, 327, 327, 345, 345, 375, 375, 448, 448, 451, 451, 490, 490], "Z": [58, 58, 70, 77, 77, 89, 95, 95, 101, 101, 144, 144, 146, 146, 147, 152, 158, 170, 172, 175, 186, 187, 203, 203, 217, 217, 297, 297, 318, 318, 319, 340, 342, 348, 374, 390, 446, 446, 449, 449, 479, 511], "R": [64, 64, 76, 76, 88, 88, 102, 102, 104, 104, 127, 127, 144, 144, 164, 164, 166, 166, 172, 172, 179, 179, 210, 210, 213, 213, 305, 305, 306, 306, 332, 332, 346, 346, 377, 377, 448, 448, 451, 451, 492, 492], "M": [67, 67, 70, 70, 76, 76, 85, 85, 93, 93, 134, 134, 140, 140, 141, 141, 158, 158, 186, 186, 203, 203, 208, 208, 243, 243, 293, 293, 313, 313, 323, 323, 338, 338, 362, 362, 437, 437, 466, 466, 486, 486]}, "dispersion_cm-1": {"(ζ, 0, 0)": {"ζ = 0": [0, 0, 0, 59, 74, 74, 91, 97, 108, 116, 118, 124, 124, 148, 150, 156, 156, 160, 172, 198, 198, 202, 209, 223, 241, 247, 294, 305, 308, 319, 319, 323, 326, 346, 361, 362, 436, 464, 464, 466, 482, 488], "ζ = 1/4*": [28, 29, 48, 60, 67, 82, 89, 89, 112, 114, 118, 119, 129, 145, 151, 153, 155, 155, 178, 193, 199, 206, 207, 220, 242, 246, 296, 305, 307, 312, 320, 322, 332, 344, 361, 362, 439, 459, 464, 466, 483, 487], "ζ = 1/2": [50, 50, 53, 53, 83, 83, 85, 85, 109, 109, 116, 116, 139, 139, 151, 151, 152, 152, 186, 186, 203, 203, 214, 214, 244, 244, 303, 303, 306, 306, 321, 321, 339, 339, 361, 361, 448, 448, 465, 465, 485, 485]}, "(ζ, ζ, 0)": {"ζ = 0": [0, 0, 0, 59, 74, 74, 91, 97, 108, 116, 118, 124, 124, 148, 150, 156, 156, 160, 172, 198, 198, 202, 209, 223, 241, 247, 294, 305, 308, 319, 319, 323, 326, 346, 361, 362, 436, 464, 464, 466, 482, 488], "ζ = 1/4*": [36, 41, 63, 66, 73, 77, 85, 87, 103, 112, 123, 124, 132, 143, 146, 148, 157, 160, 178, 190, 203, 205, 211, 212, 244, 245, 294, 302, 311, 311, 321, 322, 334, 343, 361, 362, 437, 452, 465, 467, 484, 487], "ζ = 1/2": [67, 67, 70, 70, 76, 76, 85, 85, 93, 93, 134, 134, 140, 140, 141, 141, 158, 158, 186, 186, 203, 203, 208, 208, 243, 243, 293, 293, 313, 313, 323, 323, 338, 338, 362, 362, 437, 437, 466, 466, 486, 486]}, "(0, 0, ζ)": {"ζ = 0": [0, 0, 0, 59, 74, 74, 97, 99, 108, 108, 118, 124, 124, 148, 150, 150, 156, 156, 172, 198, 198, 202, 209, 209, 241, 253, 294, 294, 305, 319, 319, 323, 346, 361, 362, 384, 436, 436, 464, 464, 482, 511], "ζ = 1/4*": [37, 37, 65, 74, 76, 76, 98, 98, 116, 118, 119, 119, 128, 144, 144, 152, 152, 157, 167, 197, 201, 201, 213, 213, 215, 234, 296, 296, 312, 319, 319, 328, 349, 355, 367, 388, 439, 439, 458, 458, 481, 511], "ζ = 1/2": [58, 58, 70, 77, 77, 89, 95, 95, 101, 101, 144, 144, 146, 146, 147, 152, 158, 170, 172, 175, 186, 187, 203, 203, 217, 217, 297, 297, 318, 318, 319, 340, 342, 348, 374, 390, 446, 446, 449, 449, 479, 511]}}, "density_of_states": {"bin_width_cm-1": 40, "percent_of_modes": [1, 9, 15, 17, 7, 12, 1, 10, 9, 5, 1, 9, 5]}, "mean_frequency_cm-1": 230, "mean_frequency_by_element_cm-1": {"Sr": 98, "Ga": 181, "Al": 345, "S": 247}, "debye_temperature_of_the_mean_frequency_K": 442, "widest_gap_cm-1": 46, "branch_groups": [{"branches": 26, "range_cm-1": [0, 253], "kinetic_energy_percent": {"S": 52, "Sr": 23, "Ga": 17}}, {"branches": 10, "range_cm-1": [293, 390], "kinetic_energy_percent": {"S": 83, "Ga": 14}}, {"branches": 4, "range_cm-1": [436, 467], "kinetic_energy_percent": {"Al": 56, "S": 41}}, {"branches": 2, "range_cm-1": [479, 511], "kinetic_energy_percent": {"Al": 66, "S": 32}}], "zero_point_energy_meV_per_atom": 42.9, "vibrational_free_energy_meV_per_atom": {"50 K": 42, "100 K": 39, "200 K": 24, "298 K": -1, "600 K": -118, "1000 K": -332}, "vibrational_entropy_J_per_K_mol_atoms": {"50 K": 2.9, "100 K": 9.1, "200 K": 20.2, "298 K": 28.5, "600 K": 44.8, "1000 K": 57.3}, "isochoric_heat_capacity_J_per_K_mol_atoms": {"50 K": 5.7, "100 K": 12.5, "200 K": 19.4, "298 K": 22.0, "600 K": 24.1, "1000 K": 24.6}, "isochoric_specific_heat_at_298_K_J_per_g_K": 0.493, "mean_on_site_force_constant_N_per_m": {"Sr": 58, "Ga": 184, "Al": 226, "S": 140}, "rms_displacement_along_one_axis_at_298_K_Å": {"Sr": 0.115, "Ga": 0.099, "Al": 0.096, "S": 0.102}, "rms_displacement_along_one_axis_at_0_K_Å": {"Sr": 0.048, "Ga": 0.044, "Al": 0.052, "S": 0.053}, "rms_displacement_by_axis_at_298_K_Å": {"Sr": {"c": 0.134, "perpendicular to c": 0.105}, "Ga": {"c": 0.075, "perpendicular to c": 0.11}, "Al": {"c": 0.082, "perpendicular to c": 0.102}, "S": {"c": 0.092, "perpendicular to c": 0.106}}}, "ground_state": {"method": "r²SCAN", "program": "dft", "energy_above_hull_meV_per_atom": 21, "magnetic_order": "none"}, "notes_on_the_results": {"notes": ["The zone's boundary is listed only where a wave doubles the cell. The softest mode there has 35% of its kinetic energy on S, 31% on Sr and 26% on Ga, and moves the atoms mostly perpendicular to c."]}, "run_times": {"this_property": ["r²SCAN single point, 11 runs (14 atoms, 64 k-points): 14 to 26 s each on 4 vCPUs (AMD EPYC), summing to 3.8 min.", "r²SCAN single point, 25 runs (28 atoms, 32 k-points): 12 to 21 s each on 16 vCPUs (AMD EPYC), summing to 6.8 min.", "r²SCAN DFPT permittivity and Born charges with their ground state (14 atoms, 36 k-points, further k-points of its own for the field's response): 14 s on 16 vCPUs (AMD EPYC).", "phonopy, phonon spectrum and thermal properties from given force constants (14 atoms): 3 s on 4 vCPUs (AMD EPYC).", "phonopy, phonon density of states from given force constants (14 atoms): 2 s on 4 vCPUs (AMD EPYC).", "phonopy, phonon dispersion from given force constants (14 atoms): 2 s on 4 vCPUs (AMD EPYC).", "Together these used 2.1 vCPU-hours."]}}